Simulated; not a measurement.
{"material": "WTeS on MoSTe", "family": "stacked monolayers of transition-metal dichalcogenides", "design": {"first": "MoSTe", "second": "WTeS"}, "what": "The band offsets of one monolayer on another. The barrier for an electron is the second sheet's conduction edge less the first's, and for a hole the first's valence edge less the second's. Where a sheet's two faces are of different elements, the one named last faces the other sheet. A polar sheet's free structure may be given either way up. No sheet's stability was tested. Structures are Cartesian, in Å.", "method": "Each free sheet is relaxed in r²SCAN+rVV10 within its structure type, after a rough relaxation in PBEsol. Its band edges against the vacuum are HSE06's, with r²SCAN's shift by spin–orbit coupling. A slightly strained common cell, relaxed in r²SCAN+rVV10, adds the dipole that joining makes. It stands for a twisted or incommensurate stack, on which the spacing and binding depend. The sheets' mixing of states and screening of each other are left out, as are excitons, and an alloy is one ordered cell. All is in VASP, without spin polarisation.", "check_against_measurements": {"summary": "Five measured barriers for electrons, all between dichalcogenides of Mo, W or Pt, were missed by 0.07 eV on average, and the difference between two that share a sheet by 0.13 eV, against 0.29 for predicting no change. Three are differences of excitons' energies that neglect their binding, so are probably too small (Baranowski 2017, Catanzaro 2023, Zhao 2024), one is converted from a valence offset (Li 2021, with Goryca 2019's gaps), and the only one from tunnelling spectra was missed by 0.26 eV (Zhang 2025). No polar sheet, no sheet of Zr, Hf or Pd, and no gap or binding energy was checked.", "properties": {"barrier for electrons": {"bar": "missed, with only five measured junctions and four independent changes, where it asks for six of each (their error in a change was 0.13 eV, against 0.29 for predicting none)", "least_change_taken_as_resolved": "0.3 eV"}}, "failed": {"barrier for holes": "an error in a change of 1.12 eV, against a bar of 0.35 and 1.07 for predicting no change, mostly through three doubtful measurements among nine"}}, "first": {"name": "MoSTe", "formula": "MoTeS", "structure_type": "trigonal prisms, like MoS₂", "edges_against_the_facing_vacuum_eV": {"r2SCAN": {"valence": -4.525, "conduction": -3.407}, "HSE06": {"valence": -4.752, "conduction": -3.243}, "HSE06_with_spin_orbit_shift": {"valence": -4.738, "conduction": -3.248}}, "edges_in_this_cell's_zone": ["0.06 Å⁻¹ from Γ", "K"], "gap_eV": 1.49, "least_direct_gap_eV": 1.747, "vacuum_rise_from_far_to_facing_side_eV": -1.564, "before_relaxing": {"symbols": ["S", "Mo", "Te"], "cell": [[3.1571, 0.0, 0.0], [-1.57855, 2.734129, 0.0], [0.0, 0.0, 17.622371]], "positions": [[-0.0, 1.822753, 7.0], [0.0, 0.0, 8.576602], [-0.0, 1.822753, 10.622371]]}, "relaxed": {"symbols": ["S", "Mo", "Te"], "cell": [[3.353592, 0.0, 0.0], [-1.676796, 2.904296, 0.0], [0.0, 0.0, 17.358721]], "positions": [[-0.0, 1.936197, 7.0], [-0.0, 0.0, 8.468787], [-0.0, 1.936197, 10.358721]]}}, "second": {"name": "WTeS", "formula": "WTeS", "structure_type": "trigonal prisms, like MoS₂", "edges_against_the_facing_vacuum_eV": {"r2SCAN": {"valence": -5.868, "conduction": -4.512}, "HSE06": {"valence": -6.12, "conduction": -4.383}, "HSE06_with_spin_orbit_shift": {"valence": -6.078, "conduction": -4.428}}, "edges_in_this_cell's_zone": ["0.06 Å⁻¹ from Γ", "K"], "gap_eV": 1.649, "least_direct_gap_eV": 1.746, "vacuum_rise_from_far_to_facing_side_eV": 1.481, "before_relaxing": {"symbols": ["S", "W", "Te"], "cell": [[3.1702, 0.0, 0.0], [-1.5851, 2.745474, 0.0], [0.0, 0.0, 17.635568]], "positions": [[0.0, 1.830316, 7.0], [0.0, 0.0, 8.583144], [0.0, 1.830316, 10.635568]]}, "relaxed": {"symbols": ["S", "W", "Te"], "cell": [[3.349885, 0.0, 0.0], [-1.674943, 2.901086, 0.0], [0.0, 0.0, 17.371237]], "positions": [[-0.0, 1.934057, 7.0], [-0.0, 0.0, 8.476005], [-0.0, 1.934057, 10.371237]]}}, "alignment": "type II, with electrons in WTeS and holes in MoSTe, 0.46 eV apart", "barriers_from_first_into_second_eV": {"electron": -1.032, "hole": 1.191}, "stack": {"principal_strains": [[-0.0006, -0.0006], [0.0006, 0.0006]], "spacing_A": 3.645, "rigid_binding_meV_per_A2": 18.25, "rise_of_second_sheet_by_the_dipole_eV": 0.149, "before_relaxing": {"symbols": ["S", "Mo", "Te", "S", "Mo", "Te", "S", "Mo", "Te", "S", "Mo", "Te", "S", "Mo", "Te", "S", "Mo", "Te", "S", "Mo", "Te", "S", "W", "Te", "S", "W", "Te", "S", "W", "Te", "S", "W", "Te", "S", "W", "Te", "S", "W", "Te", "S", "W", "Te"], "cell": [[8.867868, 0.0, 0.0], [-4.433933, 7.6798, 0.0], [0.0, 0.0, 24.221958]], "positions": [[3.800515, 0.73141, 7.0], [5.700772, 1.097114, 8.468787], [3.800515, 0.73141, 10.358721], [3.167096, 4.022752, 7.0], [5.067354, 4.388457, 8.468787], [3.167096, 4.022752, 10.358721], [0.63342, 1.828524, 7.0], [2.533677, 2.194228, 8.468787], [0.63342, 1.828524, 10.358721], [2.533677, 7.314095, 7.0], [0.0, 0.0, 8.468787], [2.533677, 7.314095, 10.358721], [1e-06, 5.119866, 7.0], [1.900258, 5.485571, 8.468787], [1e-06, 5.119866, 10.358721], [6.334192, 2.925638, 7.0], [-0.633419, 3.291343, 8.468787], [6.334192, 2.925638, 10.358721], [-3.167095, 6.216981, 7.0], [-1.266838, 6.582685, 8.468787], [-3.167095, 6.216981, 10.358721], [5.377353, 0.90141, 13.850721], [6.644192, 2.364228, 15.326726], [5.377353, 0.90141, 17.221958], [2.843677, 3.095638, 13.850721], [4.110515, 4.558457, 15.326726], [2.843677, 3.095638, 17.221958], [-2.223676, 7.484095, 13.850721], [3.477096, 1.267114, 15.326726], [-2.223676, 7.484095, 17.221958], [0.31, 5.289867, 13.850721], [1.576839, 6.752685, 15.326726], [0.31, 5.289867, 17.221958], [-0.323419, 1.998524, 13.850721], [0.943419, 3.461343, 15.326726], [-0.323419, 1.998524, 17.221958], [3.477096, 6.386981, 13.850721], [0.31, 0.17, 15.326726], [3.477096, 6.386981, 17.221958], [6.010773, 4.192753, 13.850721], [-1.590257, 5.655571, 15.326726], [6.010773, 4.192753, 17.221958]]}, "relaxed": {"symbols": ["S", "Mo", "Te", "S", "Mo", "Te", "S", "Mo", "Te", "S", "Mo", "Te", "S", "Mo", "Te", "S", "Mo", "Te", "S", "Mo", "Te", "S", "W", "Te", "S", "W", "Te", "S", "W", "Te", "S", "W", "Te", "S", "W", "Te", "S", "W", "Te", "S", "W", "Te"], "cell": [[8.867868, 0.0, 0.0], [-4.433933, 7.6798, 0.0], [0.0, 0.0, 24.377532]], "positions": [[3.800733, 0.730969, 7.000319], [5.700395, 1.096945, 8.469162], [3.80014, 0.732003, 10.363911], [3.166664, 4.022849, 7.000193], [5.067905, 4.388487, 8.469332], [3.168144, 4.025347, 10.360866], [0.633198, 1.828703, 7.000029], [2.534281, 2.19466, 8.46898], [0.636763, 1.828566, 10.360553], [2.533586, 7.31354, 7.000193], [2.8e-05, -0.000296, 8.469808], [2.531469, 7.31591, 10.362641], [-0.000106, 5.119851, 7.000047], [1.9002, 5.486053, 8.468625], [-0.001726, 5.118779, 10.356582], [6.334444, 2.926104, 7.000306], [-0.633356, 3.290515, 8.468501], [6.334673, 2.922999, 10.363127], [-3.166685, 6.217136, 7.0], [-1.267595, 6.582965, 8.469073], [-3.167705, 6.215604, 10.363318], [5.37825, 0.901756, 14.002504], [6.643899, 2.364836, 15.482066], [5.377318, 0.901616, 17.376836], [2.843164, 3.092684, 14.006255], [4.110062, 4.558374, 15.481293], [2.843522, 3.095674, 17.377063], [-2.221942, 7.484885, 14.004983], [3.477513, 1.26687, 15.481672], [-2.223637, 7.48399, 17.376528], [0.312013, 5.290651, 14.011599], [1.577161, 6.753035, 15.481838], [0.309777, 5.28975, 17.377532], [-0.326874, 1.999532, 14.007674], [0.943175, 3.461027, 15.481875], [-0.323199, 1.998569, 17.377092], [3.477833, 6.385406, 14.004358], [0.309945, 0.169898, 15.480415], [3.47723, 6.387104, 17.37678], [6.009436, 4.193919, 14.005804], [-1.590064, 5.655624, 15.481241], [6.010793, 4.192975, 17.376712]]}}, "run_times": ["r²SCAN+rVV10 relaxation of a free sheet in VASP, on 10×10 k-points, 2 runs (3 atoms): 247 to 472 s each on 16 vCPUs (Intel Xeon).", "r²SCAN and HSE06 bands of a free sheet in VASP, on 18×18 k-points, 2 runs (3 atoms): 262 to 421 s each on 16 vCPUs (AMD EPYC, Intel Xeon).", "r²SCAN bands of a free sheet with spin–orbit coupling in VASP, on 36×36 k-points, 2 runs (3 atoms): 406 to 470 s each on 16 vCPUs (Intel Xeon).", "r²SCAN+rVV10 search for the stack's spacing in VASP, on 3×3 k-points (42 atoms): 1,667 s on 16 vCPUs (AMD EPYC).", "r²SCAN+rVV10 relaxation of the stack in VASP, on 3×3 k-points (42 atoms): 1,224 s on 16 vCPUs (AMD EPYC).", "r²SCAN+rVV10 energy and dipole of the stack in VASP, on 3×3 k-points (42 atoms): 884 s on 16 vCPUs (AMD EPYC).", "r²SCAN+rVV10 energy and dipole of the stack's lower sheet in VASP, on 3×3 k-points (21 atoms): 405 s on 16 vCPUs (AMD EPYC).", "r²SCAN+rVV10 energy and dipole of the stack's upper sheet in VASP, on 3×3 k-points (21 atoms): 413 s on 16 vCPUs (AMD EPYC)."]}